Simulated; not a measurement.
{"material": "amorphous Zn₇₄Hf₁₅Sn₁₁ oxide", "nominal_atomic_percent": {"Hf": 6.64, "O": 55.75, "Sn": 4.87, "Zn": 32.74}, "how_its_cells_were_made": "The learned potential PET-MAD-S 1.6 cooled 6 melts of about 101 atoms (starting temperature 2300 to 2700 K) at 57 to 150 K/ps, with its pressure corrected to DFT's, to 45% of their starting temperature, and then to 300 K in a few ps. VASP, in r²SCAN+rVV10 without spin, then relaxed each glass's atoms and volume at 0 K. Springs kept the hot anions from pairing. So fast a quench leaves more disorder than a real glass has, and the composition may really crystallise or unmix.", "cell": "Number 6 of 6. One cell's values scatter about the glass's.", "atoms_in_the_cell": {"Hf": 7, "O": 57, "Sn": 5, "Zn": 33}, "structure": {"method": "A learned potential's quench, last relaxed in r²SCAN+rVV10 by our DFT code.", "cubic_cell_side_angstrom": 10.684, "positions_angstrom": {"Hf": [[10.38, 5.52, 5.84], [1.83, 8.77, 8.94], [2.76, 7.85, 5.64], [8.25, 1.64, 9.66], [7.55, 3.99, 6.53], [1.79, 2.8, 5.63], [3.6, 0.69, 0.21]], "O": [[1.59, 8.8, 4.23], [9.99, 1.39, 0.1], [3.72, 6.63, 7.12], [10.45, 6.95, 1.16], [10.62, 3.32, 5.04], [9.22, 7.9, 3.77], [6.53, 6.98, 4.74], [6.57, 5.49, 7.55], [5.0, 1.89, 3.82], [9.27, 4.6, 7.34], [5.83, 4.17, 5.34], [2.1, 10.48, 9.94], [5.33, 5.56, 10.17], [0.94, 6.92, 9.15], [7.54, 3.32, 10.59], [6.94, 2.84, 8.13], [5.45, 7.98, 1.77], [3.43, 3.23, 6.76], [7.71, 7.84, 9.8], [4.57, 2.42, 0.98], [1.13, 4.44, 6.9], [7.52, 0.57, 0.75], [9.55, 1.78, 8.12], [2.21, 1.01, 4.34], [0.96, 7.13, 6.43], [3.35, 7.91, 9.98], [2.74, 3.68, 4.03], [1.5, 1.24, 6.96], [3.42, 10.16, 2.0], [7.36, 3.28, 2.74], [2.0, 1.62, 1.49], [4.0, 1.58, 9.05], [5.14, 10.17, 10.53], [1.94, 4.42, 1.39], [5.88, 8.28, 7.89], [8.98, 7.13, 6.63], [2.74, 4.92, 9.61], [4.29, 9.12, 5.05], [8.9, 0.91, 3.4], [7.44, 10.01, 5.79], [8.63, 4.87, 4.75], [10.67, 9.54, 8.64], [7.89, 2.18, 5.5], [4.56, 5.0, 2.24], [2.57, 9.34, 7.16], [7.8, 5.99, 1.66], [10.11, 10.11, 5.88], [10.39, 4.49, 10.4], [0.79, 5.96, 3.93], [3.69, 6.52, 4.44], [4.96, 0.72, 6.57], [10.03, 3.36, 2.17], [7.31, 0.22, 8.61], [6.15, 10.08, 3.3], [1.26, 2.56, 9.42], [2.22, 7.05, 1.82], [10.66, 9.72, 2.3]], "Sn": [[0.63, 2.86, 0.68], [9.05, 2.91, 3.87], [2.68, 5.44, 3.1], [1.23, 5.9, 0.13], [0.41, 7.73, 2.91]], "Zn": [[5.74, 1.33, 8.23], [6.5, 2.2, 1.36], [5.62, 9.55, 6.47], [2.93, 3.2, 8.62], [10.53, 3.63, 8.44], [8.68, 4.34, 1.14], [6.51, 9.32, 9.42], [3.24, 0.55, 7.47], [0.51, 0.77, 8.77], [2.13, 5.8, 7.87], [1.62, 10.66, 2.69], [5.91, 6.23, 1.21], [7.0, 0.72, 4.35], [4.26, 10.68, 3.83], [6.51, 4.42, 9.27], [3.35, 2.35, 2.77], [7.95, 6.26, 3.55], [10.24, 8.51, 7.09], [5.41, 8.16, 3.69], [9.32, 0.33, 1.57], [7.58, 7.1, 8.01], [7.9, 8.2, 5.41], [5.66, 3.91, 3.44], [3.65, 8.36, 1.14], [4.82, 2.49, 5.68], [4.01, 4.29, 0.39], [6.22, 9.86, 1.43], [9.51, 9.88, 4.08], [8.69, 0.59, 6.75], [4.68, 6.98, 8.87], [5.19, 5.95, 5.94], [8.78, 7.23, 0.43], [1.27, 10.47, 5.59]]}}, "density": {"method": "The volume that VASP's r²SCAN+rVV10 gave after the learned potential's quench.", "known_error": "It was 4% from the measured density (root mean square) in 45 oxide glasses and dense films.", "g_per_cm3": 6.69}, "thermal_conductivity": {"method": "Calculated by the harmonic theory of Allen and Feldman, in r²SCAN+rVV10 without spin, by our plane-wave PAW DFT code. That relaxed the cell's atoms again at its volume, to 0.003 eV/Å, and found its force constants by perturbation theory, at 500 eV and Γ. They were interpolated to 4×4×4 wavevectors, with the long-ranged forces of the Born charges. A mode's diffusivity sums its couplings to the others by the heat flux, and we gave that sum's delta function a Gaussian's standard deviation of 0.94 meV, which is four spacings of the lower half of the modes. The modes have Bose–Einstein statistics, and the structure is frozen at every temperature. Anharmonicity, the long free paths of sound waves, any electrons' heat and a film's interfaces are left out.", "known_error": "It usually reads low, and it failed its check on films. For about 55 bulk oxide glasses at room temperature, it gave a median 0.8 of the measured value, and 0.65 to 1.1 for eight in ten. About a quarter of those were measured as diffusivities, which we multiplied by our own heat capacities. For 19 oxide and nitride films the median was 0.8 too, but that range was 0.5 to 1.6, and it predicted the changes between one laboratory's films no better than assuming none. In–Zn and In–Ga–Zn oxides read 0.45 to 0.75, and no oxide of Hf or Zr could be checked. Other temperatures are nearly unchecked, and the cold values can be much lower still, as Si₃N₄'s was at 100 K.", "at_300_k_w_per_m_k": 0.835, "along_x_y_and_z_at_300_k_w_per_m_k": [0.788, 0.855, 0.861], "by_temperature_w_per_m_k": {"100 K": 0.469, "150 K": 0.616, "200 K": 0.718, "250 K": 0.787, "300 K": 0.835, "400 K": 0.892, "500 K": 0.922, "600 K": 0.94}}, "dielectric_response": {"method": "Perturbation theory in r²SCAN+rVV10 by our DFT code, on a shifted 2×2×2 mesh, with the ions' part from the harmonic modes at Γ. One soft mode can dominate that part in a cell.", "known_error": "These weren't themselves checked against measurements. In 356 oxide cells both constants were a median 2% above those of a method in VASP, whose static constant erred by about 25% against measured oxides. That one was 1.6 to 1.8 times too high for five of nine films with much La or Zr, and only 0.4 to 0.6 of the four highest measured constants, those of Nb₂O₅, SrTa₂O₆, LaLuO₃ and a bismuth borate.", "electronic_dielectric_constant": 4.23, "static_dielectric_constant": 15.9, "mean_born_charges_e": {"Hf": 4.85, "O": -2.2, "Sn": 4.12, "Zn": 2.15}}, "notes_on_the_results": {"remarks": ["1 of the 6 melts showed Bragg peaks at first, and ended amorphous only when cooled again, faster."]}, "run_times": ["r²SCAN+rVV10 relaxation, perturbation theory with a field and Allen–Feldman sums in our DFT code (102 atoms): 650 s on 16 vCPUs (AMD EPYC)."]}